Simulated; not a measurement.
{"formula": "LaMnIn5", "space_group": "P4/mmm", "property": "relaxed structure and formation energy", "method": {"name": "r²SCAN", "program": "dft", "known_error": "On magnetic metals in our tests, it missed measured formation enthalpies by 0.08 eV per atom and volumes by 2% on average. Its competing phases and elements may have used any of our builds. Put on one zero, their energies agreed within 0.13 meV per atom in nine of ten, but about one magnetic run in fifty ended in another state."}, "notes": ["A learned potential took the relaxation's first steps, and DFT finished it. No distortion of lower symmetry was looked for, except any that an order of spins or orbitals brings, so the crystal may be unstable against one.", "The hull is built from a list of measured and predicted phases of these elements, in the same method. Most of those were relaxed by a learned potential and then loosely by DFT, which in a few left the potential's cell as it was.", "In our tests the cohesive energies of 22 transition metals missed by 0.4 eV per atom on average, and a compound carries its elements' errors in proportion.", "The states at the Fermi level are averaged over about 0.1 eV.", "A label such as In1 counts that element's sites, in the structure's order.", "Our list of phases has no other structure of this formula, so none was compared.", "r²SCAN can give a metal moments that are too large, or that the real one lacks, and can choose the wrong order."], "structure": {"cell": {"a": 4.801, "c": 7.665}, "sites": [["La", "1a", 0, 0, 0], ["Mn", "1b", 0, 0, 0.5], ["In", "1c", 0.5, 0.5, 0], ["In", "4i", 0, 0.5, 0.3049]], "relaxed_in": "r²SCAN", "before_relaxation": {"source": "a calculated one from the Alexandria database", "space_group": "P4/mmm", "cell": {"a": 4.769, "c": 7.745}, "sites": [["La", "1a", 0, 0, 0], ["Mn", "1b", 0, 0, 0.5], ["In", "1c", 0.5, 0.5, 0], ["In", "4i", 0, 0.5, 0.3048]]}}, "values": {"formation_energy_eV_per_atom": -0.369, "energy_above_hull_meV_per_atom": 0, "cohesive_energy_eV_per_atom": 3.11, "band_gap_eV": 0.0, "states_at_fermi_level_per_eV_per_atom": 0.48, "unenhanced_sommerfeld_coefficient_mJ_per_K2_per_mol_of_atoms": 1.13, "density_g_per_cm3": 7.22, "volume_Å3_per_atom": 25.24, "magnetic_order": "antiferromagnetic", "kind_of_order_is_decided_in_this_method": true, "net_moment_μB_per_formula_unit": 0.0, "dimensions_of_bonding": 3, "is_polar": false, "nearest_neighbours_Å": {"Mn–In": 2.83, "In–In": 2.99, "La–In": 3.35}, "neighbours": {"La": "12 In (8 at 3.35 and 4 at 3.39 Å)", "Mn": "8 In at 2.83 Å [cube]", "In1": "8 In at 3.35 Å and 4 La at 3.39 Å [cuboctahedron]", "In2": "2 Mn at 2.83 Å, 7 In (1 at 2.99, 2 at 3.35 and 4 at 3.39 Å) and 2 La at 3.35 Å"}, "shortest_distances_of_other_pairs_Å": {"La–Mn": 3.83}, "lowest_mixture_of_other_formulas": [{"formula": "LaIn3", "space_group": "P6_3/mmc", "share_of_atoms": 0.571, "formation_energy_eV_per_atom": -0.598, "structure_is_by_analogy": true}, {"formula": "Mn2In3", "space_group": "P-3m1", "share_of_atoms": 0.286, "formation_energy_eV_per_atom": -0.052, "structure_is_by_analogy": true}, {"formula": "MnIn4", "space_group": "Im-3m", "share_of_atoms": 0.143, "formation_energy_eV_per_atom": -0.039, "structure_is_by_analogy": true}], "energy_above_that_mixture_meV_per_atom": -7}, "notes_on_the_results": {"notes": ["The formation energy is relative to double hcp La, antiferromagnetic δ-Mn (lower in r²SCAN than its usual form) and tetragonal In.", "The relaxed crystal is itself among the listed phases, one built by analogy with a form of LaCoIn₅."]}, "run_times": {"relaxation_and_ground_state": ["The learned potential PET-OMat, first guess at the structure, which DFT may not use (7 atoms): 9 s on 4 vCPUs (AMD EPYC).", "r²SCAN single point, 7 runs (spin-polarised): from 7 s (7 atoms, 256 k-points, light settings) to 25 s (14 atoms, 128 k-points, light settings) on 4 vCPUs, summing to 86 s.", "r²SCAN single point, 3 runs (14 atoms, spin-polarised): from 7 s (250 k-points) to 11 s (96 k-points, light settings) on 16 vCPUs, summing to 28 s.", "r²SCAN relaxation, 2 runs (spin-polarised, 4 steps): 7 s (14 atoms, 108 k-points) and 15 s (7 atoms, 216 k-points) on 16 vCPUs.", "r²SCAN single point with band energies (14 atoms, 250 k-points, bands at 88 k-points, spin-polarised): 35 s on 16 vCPUs (AMD EPYC).", "Together these used 29 vCPU-minutes."]}}